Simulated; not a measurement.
{"formula": "Co2MnSn", "space_group": "Fm-3m", "property": "Mössbauer parameters", "of": {"nucleus": "119Sn"}, "method": {"name": "r²SCAN", "program": "dft", "known_error": "In our tests its isomer shifts missed 27 measured ones by 0.12 mm/s on average, and its splittings were typically a quarter off, and too large for tin(II)."}, "notes": ["The parameters are for atoms at rest.", "The hyperfine field rests on the calculated magnetic order, leaves out its orbital and dipolar parts, and isn't given as a value. At Sb in Pd₂MnSb it was 15% too large (Phys. Rev. C 13, OSTI 7362589).", "The isomer shift is against CaSnO₃ or SnO₂, from the density at the nucleus by a straight line that is fitted to measured shifts. How well it ranks similar crystals hasn't been tested.", "The values leave out spin–orbit coupling.", "The remaining notes are on the crystal's structure and ground state.", "A non-collinear magnetic order, of which none was calculated, may be lower.", "r²SCAN can give a metal moments that are too large, or that the real one lacks, and can choose the wrong order."], "values": {"sites": {"Sn": {"isomer_shift_mm_per_s": 1.21, "quadrupole_splitting_mm_per_s": 0, "contact_hyperfine_field_T": null}}}, "structure": {"cell": {"a": 5.951}, "sites": [["Co", "8c", 0.25, 0.25, 0.25], ["Mn", "4a", 0, 0, 0], ["Sn", "4b", 0.5, 0.5, 0.5]], "relaxed_in": "r²SCAN", "starting_structure": "a measured one from the Crystallography Open Database"}, "ground_state": {"method": "r²SCAN", "program": "dft", "energy_above_hull_meV_per_atom": 0, "magnetic_order": "ferromagnetic"}, "notes_on_the_results": {"notes": ["At Sn the calculation gives a contact hyperfine field of +21.6 T, counted as positive along the crystal's net spin moment.", "By Löwdin's projections, Sn's valence shell holds 1.39 s and 3.31 p electrons. These counts move charge from anions to cations, so they compare only between sites with like neighbours, and to about 0.03 electron. In a few test crystals an s electron was worth about +3.6 mm/s of shift, and a p electron −0.4."]}, "run_times": {"this_property": ["r²SCAN single point with electric field gradients (4 atoms, 27×27×27 k-mesh, spin-polarised): 24 s on 16 vCPUs (AMD EPYC).", "r²SCAN single point with electric field gradients (4 atoms, 20×20×20 k-mesh, spin-polarised): 82 s on 4 vCPUs (Intel Xeon).", "r²SCAN single point (4 atoms, 16×16×16 k-mesh, spin-polarised): 59 s on 4 vCPUs (Intel Xeon).", "Together these used 16 vCPU-minutes."]}}